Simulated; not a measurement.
{"formula": "ZrPt", "space_group": "Cmcm", "property": "relaxed structure and ground state", "method": {"name": "revPBE+D3", "program": "dft", "in_general": "The crystal is relaxed with density functional theory in a plane-wave PAW code, using revPBE+D3, with spin. That is revPBE, a GGA functional, with the D3(BJ) correction for dispersion forces. DFT starts from a learned potential's guess (PET-MAD or PET-OMat) where that lies near the starting structure, and from the starting structure too where the guess goes far. A few collinear magnetic orders are tried wherever a moment survives, and the relaxation keeps the starting symmetry unless such an order lowers it. All this is at 0 K, for perfectly ordered crystals, without zero-point energy, spin–orbit coupling or a Hubbard U."}, "values": {"volume_Å3_per_atom": 18.44, "density_g_per_cm3": 12.89, "formation_energy_eV_per_atom": -1.058, "band_gap_eV": 0.0, "magnetic_order": "none"}, "structure": {"cell": {"a": 3.349, "b": 10.273, "c": 4.289}, "sites": [["Zr", "4c", 0, 0.1426, 0.25], ["Pt", "4c", 0, 0.4084, 0.25]], "relaxed_in": "revPBE+D3", "starting_structure": "a calculated one from the Materials Project", "before_relaxation": {"space_group": "Cmcm", "cell": {"a": 3.433, "b": 10.407, "c": 4.282}, "sites": [["Zr", "4c", 0, 0.1413, 0.25], ["Pt", "4c", 0, 0.4077, 0.25]]}}, "notes_on_the_results": {"notes": ["Relaxed ZrPt: space group Cmcm, 4 atoms in the primitive cell, 18.44 Å³ per atom, 12.89 g/cm³", "Neighbours: Zr has 7 Pt (1 at 2.73, 4 at 2.77 and 2 at 2.93 Å) and 6 Zr (2 at 3.35 and 4 at 3.50 Å). Pt has 7 Zr (1 at 2.73, 4 at 2.77 and 2 at 2.93 Å) and 2 Pt at 2.85 Å.", "Formation energy: −1.058 eV per atom, from hcp Zr (space group P6_3/mmc) and fcc Pt (space group Fm-3m).", "Magnetism: no moments. No lower state came from starting with parallel spins.", "Band gap (revPBE+D3): none, so it is a metal. The density of states at the Fermi level, averaged over about 0.1 eV, is 0.37 per eV per atom."]}, "run_times": {"this_calculation": ["revPBE+D3 single point, 4 runs (4 atoms): from 4 s (144 k-points, spin-polarised) to 8 s (432 k-points, spin-polarised, light settings) on 4 vCPUs, summing to 24 s.", "revPBE+D3 relaxation (4 atoms, 480 k-points, 6 steps): 13 s on 4 vCPUs (AMD EPYC).", "revPBE+D3 relaxation (4 atoms, 3,000 k-points, 5 steps): 23 s on 16 vCPUs (Intel Xeon).", "revPBE+D3 single point with band energies (4 atoms, 576 k-points, bands at 490 k-points): 9 s on 4 vCPUs (AMD EPYC).", "s-dftd3, D3 dispersion energies at several volumes (4 atoms): 1 s on 4 vCPUs (AMD EPYC).", "Together these used 9.3 vCPU-minutes."]}}